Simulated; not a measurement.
{"formula": "RbMnSbCl6", "space_group": "P312", "property": "Bader charges", "method": {"name": "r²SCAN+U+rVV10 (U = 1.7 eV on Mn), with Bader's analysis of the density", "program": "our DFT code", "known_error": "In our tests on over 100 crystals, our DFT code's and VASP's mean charges of an element differed by 0.01 e in the median, and by about 0.3 e at most, in perchlorates, where our DFT code's match a calculation with all the electrons."}, "notes": ["A Bader charge is not an oxidation state: in a salt it's usually smaller, and in an alloy it also counts how the atoms share the space.", "Our own script averages the atoms' charges, and gives any maximum of the density on a bond between two like atoms of a non-metal or metalloid to those atoms.", "The values leave out spin–orbit coupling.", "The remaining notes are on the crystal's structure and ground state.", "In our tests on five chlorides and bromides, the gap in r²SCAN with a U was up to 1.5 eV too narrow.", "With spin–orbit coupling a gap in r²SCAN+U+rVV10 is usually too narrow, so it needn't be nearer the real one than the gap without.", "r²SCAN+U+rVV10 can choose the wrong magnetic order, or give one to a crystal that really has none."], "caution": "The crystal's structure or ground state is in some doubt; see the notes after the results.", "structure": {"cell": {"a": 6.77, "c": 7.025}, "sites": [["Rb", "1a", 0, 0, 0], ["Mn", "1d", "1/3", "2/3", 0.5], ["Sb", "1f", "2/3", "1/3", 0.5], ["Cl", "6l", 0.0132, 0.3792, 0.7118]], "relaxed_in": "r²SCAN+U+rVV10 (U = 1.7 eV on Mn)", "starting_structure": "a calculated one from the Alexandria database"}, "values": {"mean_charges_e": {"Rb": 0.89, "Mn": 1.46, "Sb": 1.71, "Cl": -0.68}, "mean_basin_volumes_Å3": {"Rb": 29.0, "Mn": 11.4, "Sb": 18.7, "Cl": 33.9}}, "ground_state": {"method": "r²SCAN+U+rVV10", "program": "our DFT code", "energy_above_hull_meV_per_atom": 43, "magnetic_order": "antiferromagnetic", "kind_of_order_is_decided_in_this_method": false}, "notes_on_the_results": {"notes": ["The basins leave out 6% of the cell, where the density is under 0.001 electrons per bohr³.", "The remaining notes are on the crystal's structure and ground state.", "The magnetic order is undecided, since the lowest states are too close to rank with confidence.", "The gap depends on the order: in r²SCAN+U+rVV10 and on the same k-points, another state, with a net moment of 5.0 μB per formula unit, has a gap that is 0.06 eV narrower."]}, "run_times": {"this_property": ["Our DFT code, r²SCAN+U+rVV10 single point with Bader charges (18 atoms, 96 k-points, spin-polarised): 1.9 min on 16 vCPUs (Intel Xeon)."]}}